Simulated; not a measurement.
{"material": "YCo₂ on AlGaN₂(0001)", "family": "contacts to nitride semiconductors", "design": {"semiconductor": "AlGaN2", "face": "(0001)", "contact": "YCo2"}, "name": "YCo₂ on AlGaN₂(0001)", "semiconductor": "AlGaN2", "semiconductor_face": "(0001)", "contact": "YCo2", "contact_structure": "relaxed from COD 1540801", "contact_space_group": "Fd-3m", "spin": "collinear, started from parallel moments", "terminating_element": null, "segregated_element": null, "method": "Periodic cells of alternating semiconductor and contact, each with two interfaces and its own orientation of the contact, which takes the strain. The learned potential PET-MAD chose each cell's endings and arrangement. Our DFT code then relaxed all but the semiconductor's middle in r²SCAN (PAW, 480 eV). A barrier joins r²SCAN's Fermi level to the bulk's HSE06 band edges through the electrostatic potential in that middle, with spin–orbit coupling in the valence edge. It is the named face's, and the interface energy is the mean of that face's and the opposite one's. The interface energy is against the bulk semiconductor and the strained contact, whose strain energy is r²SCAN's, at the chemical potentials given, which are in the middle of any range that is left free, and against the pure element for any added atoms. What any stress in that crystal adds to their difference is taken out. The comparison with measurements doesn't test that strain energy. The interface energy with no reservoir has each cell at the potentials that favour it least, of those that the two crystals allow with the difference between the two mixed elements held as given. A relaxation has settled once its forces are under 0.12 eV/Å and the next step promises under 0.03 eV, or once they are under 0.35 eV/Å and two steps have gained under 0.03 eV.", "check_against_measurements": {"summary": "This method failed its comparison with measurements on such contacts. Against published electron barriers of 13 contacts on GaN and AlN, it was 1.16 eV off (root mean square), though studies of n-type and p-type layers differ by more than that among themselves. Within one study, the difference between two contacts was 1.00 eV off, which is worse than the 0.42 eV of predicting none. AlGaN₂, BN, most compounds and interface energies are unchecked. That comparison came before the search was made to favour stoichiometric faces, and a rerun of most of its cases was still worse than predicting none. The calculated gaps of GaN and AlN are 3.15 and 5.61 eV, against a measured 3.43 (Liu et al., MRS Proceedings) and 6.02 (Physical Review B 82, 075208, 2010). So these values are this method's, and aren't known to be a real contact's.", "properties": {}}, "notes": ["across this face the ordered alloy is a stack of pure planes, and each face is tried with only three of its four endings, so which parent compound's layer the contact meets, and a surplus of up to a plane, needn't be a preference", "on this polar face the barrier is rough, as the potential's slope in the semiconductor's middle is followed in a straight line to the face", "every interface is clean and at 0 K; the search lets the outer 3 to 4 Å of each crystal mix, which for a reactive metal can take up most or all of the contact, as that may be only 11 Å thick", "the search is short and can miss the lowest arrangement, and the barriers have no image lowering or band bending", "the k-mesh is shifted to leave out the zone's centre, so states at a band's very edge aren't sampled; a negative barrier means that the Fermi level lies in the band, and its size is rough", "VASP supplied the band edges' small steps from the k-mesh to the true extrema, and the spin–orbit shift", "the two mixed elements' chemical potentials differ as the energies of formation of AlN and GaN do, or as nearly as the contact allows", "in choosing the cells, any more or less N than a stoichiometric face has was priced at whichever end of the semiconductor's range of chemical potentials favours it least", "AlGaN₂ is an ordered crystal, which stands for the alloy with equal parts", "the search could add or remove outer atoms, so the element that meets the contact needn't be the one that usually ends this face"], "caution": "Some of these results are doubtful; see the notes after them.", "electron_barrier_eV": 0.7, "hole_barrier_eV": 3.48, "hse06_band_gap_eV": 4.18, "interface_energy_J_per_m2": -0.22, "interface_energy_with_no_reservoir_J_per_m2": 0.31, "values_are": "means over the cells", "cells_without_a_result": 0, "barrier_standard_error_eV": 0.27, "barrier_standard_error_is": "from the 0.27 eV by which such a contact's cells usually scatter", "chemical_potentials_against_the_elements_eV": {"Al": -2.6, "Ga": -0.65, "N": -0.65, "Y": -0.17, "Co": -0.09}, "cells": [{"contact_face": "(111)", "contact_strains_percent": [-5.3, -5.3], "area_angstrom2": 60.0, "formula": "Al28Co35Ga35N68Y22", "electron_barrier_eV": 0.7, "hole_barrier_eV": 3.48, "interface_energy_J_per_m2": -0.22, "rough_electron_barrier_at_the_opposite_face_eV": 1.33, "k_mesh": [4, 4, 1], "largest_force_eV_per_angstrom": 0.103, "relaxation_settled": true, "thickest_mixed_layer_angstrom": 1.2, "contact_atoms": 57, "contact_atoms_over_3.6_angstrom_from_the_semiconductors": 42, "structure_from_the_learned_potential": {"lattice_angstrom": [[-1.573, 8.172, 0.0], [-6.291, -5.448, 0.0], [1.857, 2.502, 38.932]], "species": ["Y", "Y", "Y", "Co", "Co", "Co", "Co", "Co", "Co", "Co", "Co", "Co", "N", "Y", "Y", "Y", "Y", "N", "N", "N", "N", "N", "N", "N", "Ga", "Ga", "Ga", "Ga", "Ga", "Ga", "Ga", "N", "N", "N", "N", "N", "N", "N", "Al", "Al", "Al", "Al", "Al", "Al", "Al", "N", "N", "N", "N", "N", "N", "N", "Ga", "Ga", "Ga", "Ga", "Ga", "Ga", "Ga", "N", "N", "N", "N", "N", "N", "N", "Al", "Al", "Al", "Al", "Al", "Al", "Al", "N", "N", "N", "N", "N", "N", "N", "Ga", "Ga", "Ga", "Ga", "Ga", "Ga", "Ga", "N", "N", "N", "N", "N", "N", "N", "Al", "Al", "Al", "Al", "Al", "Al", "Al", "N", "N", "N", "N", "N", "N", "N", "Ga", "Ga", "Ga", "Ga", "Ga", "Ga", "Ga", "Al", "Al", "N", "N", "N", "N", "N", "N", "N", "Al", "Al", "Al", "Al", "Al", "Ga", "Ga", "N", "N", "N", "Ga", "N", "N", "N", "Ga", "Ga", "N", "Ga", "Ga", "Y", "Y", "N", "N", "N", "N", "Y", "Co", "Co", "Y", "Y", "Y", "Co", "Co", "Co", "Co", "Co", "Co", "Co", "Co", "Co", "Y", "Y", "Y", "Co", "Co", "Co", "Y", "Y", "Y", "Co", "Co", "Co", "Co", "Co", "Co", "Co", "Co", "Co", "Y", "Y", "Y", "Co", "Co", "Co"], "cartesian_positions_angstrom": [[-2.769, 6.936, -15.973], [-5.923, -2.104, -15.936], [-4.337, 2.421, -15.833], [-5.968, 4.279, -14.668], [-2.733, 0.505, -14.652], [-1.894, 2.837, -14.554], [-1.154, 5.23, -14.546], [-6.75, 1.96, -14.565], [-5.119, 0.157, -14.556], [-3.566, -1.671, -14.539], [-0.407, 1.054, -14.485], [-3.652, 4.665, -14.459], [-2.216, 4.243, -13.372], [-2.81, 6.532, -12.558], [-6.333, -1.554, -12.376], [-3.052, 1.828, -12.372], [-6.271, 3.516, -12.174], [-4.777, -2.765, -10.705], [-4.695, 2.706, -10.639], [-7.834, 2.679, -10.643], [-1.614, 2.717, -10.603], [-6.299, -0.088, -10.588], [-3.096, 0.09, -10.586], [-3.154, 5.542, -10.493], [-4.645, -0.903, -9.93], [-4.693, 4.586, -9.901], [-6.28, 1.704, -9.878], [-1.63, 4.546, -9.858], [-6.353, -3.65, -9.862], [-1.577, -0.829, -9.783], [-3.156, 1.836, -9.687], [-4.699, -0.916, -7.95], [-4.727, 4.538, -7.942], [-6.284, 1.802, -7.931], [-6.298, -3.638, -7.923], [-1.578, 4.532, -7.905], [-1.568, -0.887, -7.863], [-3.152, 1.827, -7.813], [-6.283, -0.017, -7.338], [-4.718, -2.723, -7.341], [-3.148, 5.446, -7.323], [-7.849, 2.722, -7.307], [-4.743, 2.74, -7.299], [-1.559, 2.735, -7.284], [-3.154, -0.012, -7.28], [-4.721, -2.723, -5.453], [-6.289, -0.002, -5.45], [-3.152, -0.002, -5.414], [-4.727, 2.731, -5.427], [0.006, 0.0, -5.432], [-1.567, 2.724, -5.417], [-3.15, 5.446, -5.441], [-6.284, -3.633, -4.752], [-1.572, 4.546, -4.757], [-4.725, -0.912, -4.754], [-6.291, 1.811, -4.753], [-1.571, -0.909, -4.756], [-3.149, 1.82, -4.753], [-4.722, 4.547, -4.755], [-6.291, -3.632, -2.798], [-1.573, 4.54, -2.798], [-4.718, -0.908, -2.798], [-6.291, 1.816, -2.798], [-1.573, -0.908, -2.798], [-3.145, 1.816, -2.798], [-4.718, 4.54, -2.798], [-4.718, -2.724, -2.226], [-6.291, 0.0, -2.226], [-3.145, 0.0, -2.226], [-4.718, 2.724, -2.226], [0.0, 0.0, -2.226], [-1.573, 2.724, -2.226], [-3.145, 5.448, -2.226], [-4.718, -2.724, -0.334], [-6.291, 0.0, -0.334], [-3.145, 0.0, -0.334], [-4.718, 2.724, -0.334], [0.0, 0.0, -0.334], [-1.573, 2.724, -0.334], [-3.145, 5.448, -0.334], [-6.291, -3.632, 0.334], [-1.573, 4.54, 0.334], [-4.718, -0.908, 0.334], [-6.291, 1.816, 0.334], [-1.573, -0.908, 0.334], [-3.145, 1.816, 0.334], [-4.718, 4.54, 0.334], [-6.291, -3.632, 2.3], [-1.573, 4.54, 2.3], [-4.718, -0.908, 2.3], [-6.291, 1.816, 2.3], [-1.573, -0.908, 2.3], [-3.145, 1.816, 2.3], [-4.718, 4.54, 2.3], [-4.718, -2.724, 2.872], [-6.291, 0.0, 2.872], [-3.145, 0.0, 2.872], [-4.718, 2.724, 2.872], [0.0, 0.0, 2.872], [-1.573, 2.724, 2.872], [-3.145, 5.448, 2.872], [-4.696, -2.715, 4.794], [-6.287, -0.022, 4.772], [-3.165, 0.009, 4.762], [-4.693, 2.726, 4.768], [-0.011, -0.006, 4.986], [-1.589, 2.742, 4.792], [-3.159, 5.439, 4.761], [-6.29, -3.548, 5.339], [-1.589, 4.572, 5.423], [-4.709, -0.896, 5.441], [-6.2, 1.769, 5.374], [-1.685, -0.962, 5.412], [-3.143, 1.8, 5.436], [-4.702, 4.522, 5.438], [-1.666, 2.797, 7.898], [-1.583, 8.132, 7.242], [-4.682, 4.535, 7.401], [-4.686, -0.887, 7.414], [-3.161, 1.796, 7.4], [-1.613, -0.913, 7.436], [-1.582, 4.585, 7.38], [-6.29, -3.634, 7.501], [-6.265, 1.809, 7.401], [-6.28, -0.016, 7.951], [-4.625, -2.68, 7.928], [-3.137, 5.458, 8.065], [-4.698, 2.73, 7.978], [-3.141, 0.019, 8.108], [-6.353, -3.805, 9.62], [-1.456, 4.505, 10.685], [-6.269, 0.001, 9.824], [-4.749, -2.768, 9.813], [-4.704, 2.714, 9.872], [-6.298, 1.814, 10.293], [-3.172, 5.418, 9.953], [-3.165, 0.008, 10.063], [-1.591, 2.728, 9.763], [-4.783, 4.506, 10.609], [-4.794, -0.99, 10.602], [-6.283, -5.393, 10.604], [-3.09, 1.925, 10.664], [-1.623, -1.001, 10.814], [-5.82, -3.489, 12.445], [-2.912, 4.656, 13.043], [-5.095, -1.356, 12.51], [-5.179, 4.288, 12.513], [-3.467, 6.88, 12.697], [-2.935, 2.295, 12.578], [-3.552, 0.165, 13.103], [-5.204, 5.802, 13.904], [-1.979, 2.216, 14.209], [-4.987, 2.888, 14.301], [-2.529, 7.59, 14.58], [-6.212, -1.13, 14.479], [-4.644, -3.252, 15.846], [-3.74, -0.976, 15.913], [-6.855, -3.664, 15.989], [-3.802, 5.327, 15.868], [-2.987, 1.228, 15.978], [-2.25, 3.588, 15.981], [-5.353, 0.818, 16.17], [-7.725, 0.377, 16.226], [-6.868, 2.637, 16.284], [-4.533, 3.133, 17.49], [-1.453, -0.528, 17.616], [-6.126, -1.467, 17.574], [-2.479, 4.922, 18.16], [-5.617, -4.163, 18.19], [-4.043, 0.38, 18.135], [-6.644, 1.286, 18.803], [-3.523, -2.36, 18.644], [-1.958, 2.205, 18.665], [-2.746, 6.272, 20.266], [-5.88, -2.797, 20.225], [-4.3, 1.742, 20.245], [-7.466, -0.987, 20.261], [-5.876, 3.568, 20.243], [-2.742, -0.076, 20.229], [-3.528, 4.022, 20.222], [-6.672, -5.052, 20.252], [-5.078, -0.538, 20.241], [-6.689, 1.273, 21.81], [-3.525, -2.348, 21.745], [-1.972, 2.209, 21.748], [-4.562, 3.11, 22.315], [-1.44, -0.514, 22.311], [-6.154, -1.446, 22.299]]}, "structure_relaxed_in_r2scan": {"lattice_angstrom": [[-1.573, 8.172, 0.0], [-6.291, -5.448, 0.0], [1.847, 2.787, 39.708]], "species": ["Y", "Y", "Y", "Co", "Co", "Co", "Co", "Co", "Co", "Co", "Co", "Co", "N", "Y", "Y", "Y", "Y", "N", "N", "N", "N", "N", "N", "N", "Ga", "Ga", "Ga", "Ga", "Ga", "Ga", "Ga", "N", "N", "N", "N", "N", "N", "N", "Al", "Al", "Al", "Al", "Al", "Al", "Al", "N", "N", "N", "N", "N", "N", "N", "Ga", "Ga", "Ga", "Ga", "Ga", "Ga", "Ga", "N", "N", "N", "N", "N", "N", "N", "Al", "Al", "Al", "Al", "Al", "Al", "Al", "N", "N", "N", "N", "N", "N", "N", "Ga", "Ga", "Ga", "Ga", "Ga", "Ga", "Ga", "N", "N", "N", "N", "N", "N", "N", "Al", "Al", "Al", "Al", "Al", "Al", "Al", "N", "N", "N", "N", "N", "N", "N", "Ga", "Ga", "Ga", "Ga", "Ga", "Ga", "Ga", "Al", "Al", "N", "N", "N", "N", "N", "N", "N", "Al", "Al", "Al", "Al", "Al", "Ga", "Ga", "N", "N", "N", "Ga", "N", "N", "N", "Ga", "Ga", "N", "Ga", "Ga", "Y", "Y", "N", "N", "N", "N", "Y", "Co", "Co", "Y", "Y", "Y", "Co", "Co", "Co", "Co", "Co", "Co", "Co", "Co", "Co", "Y", "Y", "Y", "Co", "Co", "Co", "Y", "Y", "Y", "Co", "Co", "Co", "Co", "Co", "Co", "Co", "Co", "Co", "Y", "Y", "Y", "Co", "Co", "Co"], "cartesian_positions_angstrom": [[-2.667, 6.834, -16.06], [-5.748, -2.133, -16.032], [-4.156, 2.318, -16.0], [-5.776, 4.185, -14.712], [-2.54, 0.42, -14.616], [-1.722, 2.751, -14.68], [-1.01, 5.155, -14.68], [-6.54, 1.885, -14.575], [-4.927, 0.132, -14.514], [-3.451, -1.764, -14.485], [-0.261, 0.972, -14.529], [-3.484, 4.541, -14.563], [-2.043, 4.17, -13.385], [-2.695, 6.393, -12.615], [-6.218, -1.524, -12.43], [-3.052, 1.957, -12.434], [-6.289, 3.521, -12.152], [-4.78, -2.762, -10.649], [-4.7, 2.722, -10.605], [-7.821, 2.681, -10.592], [-1.618, 2.713, -10.563], [-6.295, -0.089, -10.555], [-3.113, 0.098, -10.531], [-3.145, 5.53, -10.49], [-4.644, -0.9, -9.919], [-4.693, 4.59, -9.902], [-6.274, 1.704, -9.874], [-1.617, 4.535, -9.865], [-6.358, -3.648, -9.857], [-1.583, -0.829, -9.817], [-3.16, 1.832, -9.703], [-4.704, -0.917, -7.916], [-4.727, 4.542, -7.919], [-6.283, 1.803, -7.904], [-6.3, -3.638, -7.892], [-1.578, 4.533, -7.88], [-1.569, -0.89, -7.858], [-3.155, 1.831, -7.803], [-6.284, -0.017, -7.339], [-4.72, -2.723, -7.341], [-3.147, 5.451, -7.333], [-7.854, 2.719, -7.317], [-4.74, 2.74, -7.304], [-1.564, 2.735, -7.29], [-3.151, -0.01, -7.297], [-4.72, -2.724, -5.436], [-6.288, -0.002, -5.434], [-3.15, -0.002, -5.407], [-4.726, 2.731, -5.414], [0.006, -0.002, -5.42], [-1.568, 2.723, -5.404], [-3.149, 5.447, -5.428], [-6.285, -3.634, -4.76], [-1.573, 4.545, -4.765], [-4.723, -0.912, -4.762], [-6.291, 1.81, -4.761], [-1.571, -0.909, -4.765], [-3.149, 1.819, -4.761], [-4.721, 4.546, -4.762], [-6.291, -3.632, -2.798], [-1.573, 4.54, -2.798], [-4.718, -0.908, -2.798], [-6.291, 1.816, -2.798], [-1.573, -0.908, -2.798], [-3.145, 1.816, -2.798], [-4.718, 4.54, -2.798], [-4.718, -2.724, -2.226], [-6.291, 0.0, -2.226], [-3.145, 0.0, -2.226], [-4.718, 2.724, -2.226], [0.0, 0.0, -2.226], [-1.573, 2.724, -2.226], [-3.145, 5.448, -2.226], [-4.718, -2.724, -0.334], [-6.291, 0.0, -0.334], [-3.145, 0.0, -0.334], [-4.718, 2.724, -0.334], [0.0, 0.0, -0.334], [-1.573, 2.724, -0.334], [-3.145, 5.448, -0.334], [-6.291, -3.632, 0.334], [-1.573, 4.54, 0.334], [-4.718, -0.908, 0.334], [-6.291, 1.816, 0.334], [-1.573, -0.908, 0.334], [-3.145, 1.816, 0.334], [-4.718, 4.54, 0.334], [-6.291, -3.632, 2.3], [-1.573, 4.54, 2.3], [-4.718, -0.908, 2.3], [-6.291, 1.816, 2.3], [-1.573, -0.908, 2.3], [-3.145, 1.816, 2.3], [-4.718, 4.54, 2.3], [-4.718, -2.724, 2.872], [-6.291, 0.0, 2.872], [-3.145, 0.0, 2.872], [-4.718, 2.724, 2.872], [0.0, 0.0, 2.872], [-1.573, 2.724, 2.872], [-3.145, 5.448, 2.872], [-4.72, -2.728, 4.787], [-6.283, -0.003, 4.754], [-3.142, -0.002, 4.759], [-4.711, 2.724, 4.753], [-0.011, -0.002, 4.783], [-1.574, 2.724, 4.784], [-3.147, 5.459, 4.757], [-6.295, -3.639, 5.426], [-1.574, 4.563, 5.412], [-4.709, -0.894, 5.429], [-6.28, 1.813, 5.402], [-1.593, -0.913, 5.453], [-3.157, 1.802, 5.429], [-4.699, 4.531, 5.424], [-1.658, 2.794, 7.884], [-1.549, 8.042, 7.926], [-4.693, 4.523, 7.376], [-4.69, -0.88, 7.388], [-3.17, 1.807, 7.385], [-1.601, -0.919, 7.428], [-1.578, 4.582, 7.356], [-6.297, -3.648, 7.462], [-6.269, 1.798, 7.335], [-6.279, 0.012, 7.974], [-4.645, -2.685, 7.881], [-3.147, 5.436, 8.04], [-4.741, 2.708, 7.996], [-3.143, 0.03, 8.082], [-6.347, -3.678, 9.683], [-1.4, 4.58, 10.707], [-6.242, 0.055, 9.817], [-4.731, -2.717, 9.771], [-4.727, 2.733, 9.857], [-6.204, 1.774, 10.868], [-3.175, 5.433, 9.93], [-3.141, 0.066, 10.044], [-1.593, 2.797, 9.765], [-4.79, 4.514, 10.528], [-4.788, -0.935, 10.536], [-6.233, -5.525, 9.845], [-3.123, 2.026, 10.62], [-1.51, -0.922, 10.605], [-5.794, -3.394, 12.44], [-3.024, 4.972, 12.922], [-4.988, -1.292, 12.439], [-5.141, 4.448, 12.44], [-3.017, 7.242, 12.504], [-3.016, 2.39, 12.574], [-3.343, 0.16, 12.878], [-5.457, 5.827, 13.903], [-1.907, 2.444, 14.083], [-4.956, 2.826, 14.001], [-2.419, 7.792, 14.549], [-6.284, -0.729, 14.155], [-4.564, -3.076, 15.891], [-3.704, -0.767, 15.916], [-6.878, -3.456, 15.966], [-3.726, 5.578, 15.907], [-2.95, 1.429, 16.061], [-2.195, 3.822, 15.964], [-5.306, 1.034, 16.142], [-7.661, 0.569, 16.297], [-6.81, 2.899, 16.353], [-4.448, 3.358, 17.486], [-1.402, -0.333, 17.714], [-6.034, -1.273, 17.531], [-2.394, 5.124, 18.367], [-5.583, -3.954, 18.386], [-3.946, 0.588, 18.337], [-6.535, 1.49, 19.031], [-3.469, -2.173, 18.987], [-1.879, 2.436, 18.956], [-2.628, 6.496, 20.623], [-5.802, -2.609, 20.585], [-4.191, 1.957, 20.599], [-7.334, -0.777, 20.61], [-5.771, 3.758, 20.609], [-2.651, 0.139, 20.586], [-3.425, 4.241, 20.588], [-6.576, -4.883, 20.644], [-4.981, -0.327, 20.591], [-6.523, 1.475, 22.246], [-3.415, -2.124, 22.235], [-1.837, 2.418, 22.204], [-4.46, 3.35, 22.853], [-1.294, -0.344, 22.851], [-6.017, -1.235, 22.839]]}}], "notes_on_the_results": {"notes": ["in cell 1 the two interfaces together hold much more N than the semiconductor's formula gives, as the search could add and remove atoms; a real contact with less N to draw on could have another barrier", "a negative interface energy may mean that the two crystals gain by reacting, or may come from where a free chemical potential was put in its range. The barrier is that of the arrangements found, and another search could give a different one", "the search could add or remove atoms at the chemical potentials given, as if from a reservoir, and the interface energy includes what that gained; had the two crystals been their only source, with pure elements left over or the alloy's proportions shifted, the same cells would give 0.31 J/m², or less if those elements reacted in turn", "the learned potential has no spin; in r²SCAN the moments were started parallel, and some may have turned over; no other start was tried, though another order may lie lower, and the real crystal may be antiferromagnetic or nonmagnetic"]}, "run_times": ["structure search with the learned potential PET-MAD, 2 runs (173 to 188 atoms): 770 to 1,144 s each on 16 vCPUs (AMD EPYC).", "r²SCAN relaxation in our DFT code (188 atoms): 2,022 s on 16 vCPUs (Intel Xeon).", "r²SCAN single point in our DFT code (188 atoms): 3,570 s on 60 vCPUs (Intel Xeon).", "r²SCAN relaxation of the bulk contact, strained and unstrained, in our DFT code (6 atoms): 429 s on 4 vCPUs (AMD EPYC)."]}